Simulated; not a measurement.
{"formula": "BaCeAuTeSe2", "space_group": "Cmcm", "property": "Bader charges", "method": {"name": "r²SCAN+rVV10, with Bader's analysis of the density", "program": "our DFT code", "known_error": "In our tests on over 100 crystals, our DFT code's and VASP's mean charges of an element differed by 0.01 e in the median, and by about 0.3 e at most, in perchlorates, where our DFT code's match a calculation with all the electrons."}, "notes": ["A Bader charge is not an oxidation state: in a salt it's usually smaller, and in an alloy it also counts how the atoms share the space.", "Our own script averages the atoms' charges, and gives any maximum of the density on a bond between two like atoms of a non-metal or metalloid to those atoms.", "The values leave out spin–orbit coupling.", "The remaining notes are on the crystal's structure and ground state.", "r²SCAN leaves the 4f electron of trivalent Ce at the Fermi level, which can make an insulator a metal. A partly filled 4f shell has several states in r²SCAN, and a calculation can end in one that is up to 0.1 eV per atom above the lowest.", "r²SCAN+rVV10 can choose the wrong magnetic order, or give one to a crystal that really has none."], "caution": "The crystal's structure or ground state is in some doubt; see the notes after the results.", "structure": {"cell": {"a": 4.353, "b": 14.618, "c": 11.459}, "sites": [["Ba", "4c", 0, 0.2274, 0.25], ["Ce", "4a", 0, 0, 0], ["Au", "4c", 0, 0.5282, 0.25], ["Te", "4c", 0, 0.9092, 0.25], ["Se", "8f", 0, 0.3662, 0.5639]], "relaxed_in": "r²SCAN+rVV10", "starting_structure": "a calculated one from the Open Quantum Materials Database"}, "values": {"mean_charges_e": {"Ba": 1.45, "Ce": 1.76, "Au": -0.34, "Te": -0.77, "Se": -1.05}, "mean_basin_volumes_Å3": {"Ba": 27.9, "Ce": 21.2, "Au": 24.8, "Te": 37.5, "Se": 35.4}}, "ground_state": {"method": "r²SCAN+rVV10", "program": "our DFT code", "energy_above_hull_meV_per_atom": 57, "magnetic_order": "ferromagnetic", "kind_of_order_is_decided_in_this_method": false}, "notes_on_the_results": {"notes": ["The remaining notes are on the crystal's structure and ground state.", "The magnetic order is undecided, since the states that were compared may fill their orbitals differently.", "Beside the open 4f shell of trivalent Ce, the gap in r²SCAN+rVV10 usually opens at the 4f levels, and one of this size was typically a third of HSE06's in our tests."]}, "run_times": {"this_property": ["Our DFT code, r²SCAN+rVV10 single point with Bader charges (12 atoms, 120 k-points, spin-polarised): 9.8 min on 16 vCPUs (Intel Xeon)."]}}